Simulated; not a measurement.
{"material": "amorphous Sc₁O₁.₂₉N₀.₁₄ on monolayer MoS₂", "family": "amorphous insulators on monolayer channels", "design": {"channel": "MoS2", "host": "Sc", "guest": null, "share": 0.2, "nitrogen": 0.1}, "what": "one periodic stack of amorphous Sc₁O₁.₂₉N₀.₁₄ and monolayer MoS₂, with two interfaces", "formula": "Mo12Sc49H8N7O67S24", "method": "A stack is periodic, with one perfect trigonal prismatic sheet of 12 formula units between the two faces of a film of the insulator. The film was melted and quenched alone by the learned potential PET-MAD, with every mass set to 25 u, and four hydrogens on each face, which extra anions balance (two H₂O in an oxide). Restraints kept it within 21 Å, the anions apart, and each hydrogen on an anion near its face. That potential, with D3's dispersion, laid the sheet on the film and set the stack's height. Then r²SCAN+rVV10 relaxed its atoms for up to about eight steps at Γ, and r²SCAN at one other k-point lined up the sheet and the film's middle by the potentials at their atoms. The insulator's edges are medians over 6 cells of the glass alone, which PET-MAD quenched and r²SCAN relaxed. They are from PBE0 with 1/ε∞ of exact exchange, in one snapshot of PET-MAD's zero-point and 300 K vibrations. The sheet is cut from the 2H crystal, as r²SCAN+rVV10 relaxes that. Its edges are the free sheet's in HSE06, each moved as spin–orbit coupling moves r²SCAN's. The code is our DFT code, but for the crystal, the spin–orbit shifts and the glass's ε∞, which are VASP's.", "check_against_measurements": {"summary": "This method failed its check, against 20 barriers for holes by photoemission on MoS₂ and WS₂ of one or more layers. A change of insulator was 1.31 eV off (root mean square), where 0.5 was allowed and predicting no change gives 1.28. The values were 1.0 eV off, and the worst, one each of TiO₂ and ZnO, 2.5 eV. Three changes of channel on silica were 0.95 eV off, against 0.57. Six conduction edges by internal photoemission were from 0.4 eV too low to 1.4 eV too high. These figures are from before hydrogen was tethered to the anions in the melt. The channel's gap, which the barrier for electrons subtracts, is unchecked, as are the density, the permittivity and the bonds.", "properties": {}}, "caveats": ["The barriers rest on the dipoles of the film's faces, which the potential and the assumed amount of hydrogen set, and the standard errors leave that out. The potential feels no long-range field, and nothing keeps a film unpolarised. So a stack's barriers are for the film's middle, between faces whose own can differ by 2 eV. An insulator that is grown on a sheet may meet it quite differently, and its screening of the sheet's gap isn't included.", "A stack has a gap if r²SCAN gives it over 0.3 eV at its one k-point. The others are averaged in, and the mean is unsound if they are the majority.", "By our own rule, a cell is partly crystallised if its cations' strongest Bragg peak is over half a perfect crystal's. Glassy ones have 0.15 to 0.4 of it, and some lie between.", "The hybrid's gaps of these glasses can miss those of real films by about 2 eV either way. Silica's is 9.9 eV against a measured 8.9 (Afanas'ev and Stesmans, 2000).", "The quick quench leaves defects in some films, such as molecules of water, or silicon with under four anions."], "this_stack": {"electron_barrier_ev": 3.231, "hole_barrier_ev": -0.264, "r2scan_gap_at_one_k_point_ev": 0.687}, "mean_of_all_stacks": {"electron_barrier_ev": 2.758, "hole_barrier_ev": 0.209, "percent_with_a_gap": 100.0}, "partly_crystallised": false, "strongest_bragg_peak_of_the_cations": 0.342, "closest_pair_across_without_hydrogen": {"atoms": "S–O", "angstrom": 2.92}, "hydrogens_on_no_anion": 0, "oxygens_with_two_or_more_hydrogens": 0, "quench_ps": 13.8, "structure_from_learned_potential": {"lattice_angstrom": [[11.0, 0.0, 0.0], [-5.5, 9.526, 0.0], [0.0, 0.0, 23.021]], "sites_fractional": [["Mo", 0.1854, 0.6637, 0.0566], ["S", 0.8498, 0.3288, 0.9891], ["S", 0.8509, 0.3313, 0.1241], ["Mo", 0.3509, 0.997, 0.056], ["S", 0.02, 0.6631, 0.9889], ["S", 0.0169, 0.6646, 0.123], ["Mo", 0.1821, 0.1601, 0.055], ["S", 0.8535, 0.833, 0.9861], ["S", 0.8494, 0.8278, 0.122], ["Mo", 0.351, 0.4962, 0.0539], ["S", 0.0168, 0.1613, 0.9893], ["S", 0.0172, 0.1618, 0.1235], ["Mo", 0.5189, 0.8302, 0.055], ["S", 0.1841, 0.4982, 0.9886], ["S", 0.1871, 0.497, 0.1235], ["Mo", 0.5178, 0.3297, 0.0536], ["S", 0.1862, 0.9964, 0.9876], ["S", 0.1838, 0.9964, 0.1233], ["Mo", 0.6869, 0.6632, 0.0522], ["S", 0.3484, 0.3273, 0.9864], ["S", 0.3483, 0.3286, 0.1197], ["Mo", 0.851, 0.9958, 0.0558], ["S", 0.5175, 0.6636, 0.9859], ["S", 0.5223, 0.6615, 0.1198], ["Mo", 0.684, 0.1632, 0.0568], ["S", 0.3508, 0.8304, 0.9885], ["S", 0.3535, 0.8314, 0.1235], ["Mo", 0.8513, 0.4966, 0.0552], ["S", 0.5181, 0.1607, 0.9879], ["S", 0.5164, 0.166, 0.1232], ["Mo", 0.0182, 0.831, 0.0549], ["S", 0.6862, 0.4953, 0.9857], ["S", 0.685, 0.4985, 0.1207], ["Mo", 0.0176, 0.3294, 0.0564], ["S", 0.6853, 0.9982, 0.9883], ["S", 0.6842, 0.9956, 0.1235], ["Sc", 0.7275, 0.7239, 0.5828], ["O", 0.9326, 0.2199, 0.5756], ["N", 0.0766, 0.0765, 0.6434], ["Sc", 0.7651, 0.2687, 0.5819], ["Sc", 0.518, 0.5725, 0.7964], ["O", 0.7863, 0.6655, 0.287], ["Sc", 0.4726, 0.0532, 0.7889], ["Sc", 0.5467, 0.8937, 0.2552], ["O", 0.3073, 0.1648, 0.2646], ["O", 0.7668, 0.4697, 0.5778], ["Sc", 0.3042, 0.7535, 0.7481], ["O", 0.8688, 0.4197, 0.8107], ["Sc", 0.5938, 0.392, 0.5152], ["O", 0.5938, 0.0883, 0.2415], ["O", 0.9814, 0.8416, 0.753], ["O", 0.0756, 0.6013, 0.5821], ["Sc", 0.5894, 0.3797, 0.7126], ["O", 0.5202, 0.6579, 0.5953], ["N", 0.3936, 0.7691, 0.6656], ["O", 0.5578, 0.8798, 0.3488], ["O", 0.7072, 0.8483, 0.254], ["O", 0.8786, 0.0696, 0.343], ["O", 0.1705, 0.6446, 0.8165], ["O", 0.347, 0.8234, 0.2765], ["Sc", 0.8414, 0.8752, 0.3182], ["O", 0.3326, 0.4115, 0.8425], ["O", 0.4367, 0.2348, 0.4549], ["O", 0.3894, 0.9171, 0.5529], ["O", 0.9689, 0.7816, 0.4965], ["O", 0.8631, 0.3577, 0.4998], ["O", 0.5083, 0.4165, 0.2312], ["Sc", 0.9327, 0.5824, 0.5215], ["O", 0.7269, 0.7624, 0.3961], ["O", 0.2248, 0.9341, 0.6319], ["Sc", 0.1945, 0.4749, 0.817], ["Sc", 0.0579, 0.7747, 0.4164], ["Sc", 0.0645, 0.2231, 0.3651], ["O", 0.5655, 0.5613, 0.7071], ["O", 0.2295, 0.1719, 0.7511], ["Sc", 0.9283, 0.577, 0.6516], ["O", 0.0027, 0.9164, 0.3838], ["O", 0.5158, 0.9037, 0.7699], ["Sc", 0.5974, 0.6371, 0.2469], ["O", 0.3988, 0.3656, 0.5406], ["Sc", 0.4703, 0.077, 0.6186], ["O", 0.902, 0.7415, 0.6256], ["O", 0.4195, 0.0731, 0.3394], ["Sc", 0.8528, 0.2881, 0.7337], ["Sc", 0.362, 0.8721, 0.3653], ["N", 0.44, 0.7272, 0.4732], ["Sc", 0.446, 0.566, 0.5198], ["Sc", 0.9648, 0.2432, 0.4897], ["O", 0.5588, 0.2008, 0.5497], ["Sc", 0.8868, 0.4257, 0.4108], ["O", 0.2968, 0.6457, 0.3656], ["O", 0.906, 0.5924, 0.3625], ["O", 0.7054, 0.4364, 0.4368], ["Sc", 0.6609, 0.333, 0.831], ["Sc", 0.5537, 0.919, 0.5066], ["O", 0.5682, 0.3502, 0.3302], ["Sc", 0.2726, 0.2652, 0.4653], ["O", 0.1641, 0.4168, 0.5185], ["Sc", 0.2062, 0.0253, 0.3291], ["Sc", 0.2179, 0.5503, 0.4447], ["Sc", 0.2847, 0.2077, 0.8355], ["O", 0.7693, 0.0238, 0.4669], ["O", 0.3586, 0.4669, 0.4343], ["Sc", 0.2517, 0.7724, 0.614], ["Sc", 0.8884, 0.9174, 0.4568], ["O", 0.2911, 0.9388, 0.753], ["Sc", 0.9856, 0.6945, 0.2865], ["O", 0.4307, 0.6588, 0.2358], ["O", 0.7324, 0.8459, 0.6637], ["O", 0.7505, 0.2444, 0.3731], ["O", 0.5322, 0.0346, 0.4419], ["Sc", 0.3655, 0.0447, 0.4939], ["O", 0.0623, 0.3612, 0.7572], ["Sc", 0.0901, 0.4138, 0.5999], ["Sc", 0.0555, 0.9315, 0.5799], ["O", 0.721, 0.7483, 0.7987], ["Sc", 0.5042, 0.192, 0.2641], ["Sc", 0.699, 0.5568, 0.3643], ["O", 0.1514, 0.8129, 0.3346], ["N", 0.636, 0.2306, 0.7524], ["N", 0.6535, 0.0689, 0.6255], ["O", 0.5667, 0.422, 0.7967], ["O", 0.0276, 0.9178, 0.2682], ["O", 0.2415, 0.2101, 0.3704], ["O", 0.1003, 0.6681, 0.703], ["O", 0.3623, 0.5953, 0.7596], ["Sc", 0.9905, 0.6201, 0.7849], ["Sc", 0.8685, 0.0457, 0.6274], ["O", 0.0393, 0.3643, 0.4089], ["Sc", 0.7818, 0.7282, 0.7172], ["O", 0.2538, 0.9112, 0.4333], ["O", 0.8617, 0.9199, 0.5525], ["Sc", 0.9312, 0.8763, 0.8321], ["Sc", 0.2844, 0.2406, 0.6079], ["Sc", 0.5038, 0.6884, 0.3924], ["O", 0.0838, 0.0606, 0.8547], ["O", 0.8803, 0.126, 0.709], ["O", 0.1888, 0.3713, 0.292], ["Sc", 0.5993, 0.917, 0.6897], ["O", 0.8033, 0.5471, 0.7194], ["O", 0.9535, 0.7133, 0.8579], ["Sc", 0.2623, 0.6203, 0.2787], ["N", 0.232, 0.388, 0.6465], ["O", 0.5203, 0.5626, 0.3293], ["O", 0.0524, 0.1412, 0.4528], ["O", 0.6441, 0.602, 0.5117], ["O", 0.4525, 0.1691, 0.8517], ["Sc", 0.5642, 0.2266, 0.3959], ["Sc", 0.4067, 0.582, 0.6693], ["O", 0.4445, 0.2408, 0.6531], ["O", 0.0605, 0.6029, 0.4539], ["N", 0.021, 0.3106, 0.8746], ["Sc", 0.1599, 0.981, 0.7098], ["Sc", 0.1036, 0.2318, 0.7107], ["O", 0.9002, 0.3768, 0.6528], ["Sc", 0.7096, 0.0524, 0.3877], ["Sc", 0.3785, 0.3529, 0.31], ["O", 0.053, 0.5649, 0.2528], ["O", 0.2223, 0.0912, 0.5344], ["H", 0.4512, 0.3838, 0.1965], ["H", 0.0391, 0.954, 0.2292], ["H", 0.1545, 0.3274, 0.2547], ["H", 0.9955, 0.4858, 0.2282], ["H", 0.009, 0.214, 0.8663], ["H", 0.9967, 0.7051, 0.8931], ["H", 0.9399, 0.3196, 0.8575], ["H", 0.0188, 0.3198, 0.9182]]}, "structure_after_r2scan": {"lattice_angstrom": [[11.0, 0.0, 0.0], [-5.5, 9.526, 0.0], [0.0, 0.0, 23.021]], "sites_fractional": [["Mo", 0.1989, 0.6535, 0.052], ["S", 0.8611, 0.3177, 0.9849], ["S", 0.8646, 0.3211, 0.12], ["Mo", 0.3644, 0.9865, 0.0512], ["S", 0.0333, 0.6522, 0.9837], ["S", 0.0303, 0.6546, 0.1185], ["Mo", 0.1958, 0.1503, 0.0496], ["S", 0.8657, 0.823, 0.9816], ["S", 0.8632, 0.8173, 0.1177], ["Mo", 0.3641, 0.486, 0.0494], ["S", 0.0289, 0.1515, 0.9839], ["S", 0.0313, 0.1517, 0.1192], ["Mo", 0.5314, 0.8195, 0.0513], ["S", 0.1969, 0.4874, 0.9834], ["S", 0.1999, 0.4862, 0.1194], ["Mo", 0.5308, 0.3191, 0.0487], ["S", 0.199, 0.9854, 0.9818], ["S", 0.1962, 0.9856, 0.1184], ["Mo", 0.6985, 0.6525, 0.0481], ["S", 0.3623, 0.3176, 0.9809], ["S", 0.3617, 0.317, 0.115], ["Mo", 0.8629, 0.9859, 0.0514], ["S", 0.5304, 0.6539, 0.9815], ["S", 0.5339, 0.6505, 0.1168], ["Mo", 0.6962, 0.1522, 0.0529], ["S", 0.3646, 0.8194, 0.9835], ["S", 0.3659, 0.8209, 0.1197], ["Mo", 0.8642, 0.4865, 0.0508], ["S", 0.5322, 0.1507, 0.9831], ["S", 0.5289, 0.1558, 0.1189], ["Mo", 0.0314, 0.8202, 0.0498], ["S", 0.6991, 0.4849, 0.9804], ["S", 0.6967, 0.4865, 0.1169], ["Mo", 0.031, 0.3196, 0.0519], ["S", 0.6968, 0.9873, 0.9838], ["S", 0.6966, 0.9853, 0.1202], ["Sc", 0.7241, 0.7293, 0.585], ["O", 0.9274, 0.2225, 0.577], ["N", 0.0743, 0.0835, 0.6455], ["Sc", 0.7602, 0.2711, 0.5834], ["Sc", 0.5179, 0.5803, 0.7968], ["O", 0.7805, 0.6644, 0.287], ["Sc", 0.4716, 0.059, 0.7931], ["Sc", 0.5403, 0.8927, 0.2564], ["O", 0.3027, 0.1644, 0.2663], ["O", 0.7653, 0.4738, 0.5794], ["Sc", 0.3053, 0.7629, 0.7507], ["O", 0.8667, 0.4257, 0.8131], ["Sc", 0.5898, 0.3947, 0.5165], ["O", 0.5814, 0.0842, 0.235], ["O", 0.9824, 0.8468, 0.7551], ["O", 0.0729, 0.6048, 0.5832], ["Sc", 0.5862, 0.3852, 0.7132], ["O", 0.5172, 0.6695, 0.5953], ["N", 0.3951, 0.7819, 0.6686], ["O", 0.5521, 0.88, 0.3494], ["O", 0.7022, 0.8481, 0.2541], ["O", 0.8702, 0.0674, 0.3455], ["O", 0.1671, 0.6508, 0.8186], ["O", 0.3415, 0.8213, 0.2773], ["Sc", 0.8365, 0.8755, 0.3198], ["O", 0.333, 0.4217, 0.8456], ["O", 0.4325, 0.2381, 0.4566], ["O", 0.3811, 0.9186, 0.5552], ["O", 0.9639, 0.7826, 0.4974], ["O", 0.8591, 0.36, 0.5005], ["O", 0.5033, 0.417, 0.2303], ["Sc", 0.93, 0.5841, 0.5225], ["O", 0.7214, 0.761, 0.3961], ["O", 0.2228, 0.943, 0.6348], ["Sc", 0.1941, 0.4827, 0.8172], ["Sc", 0.0532, 0.7756, 0.4179], ["Sc", 0.0569, 0.2198, 0.3671], ["O", 0.5665, 0.5696, 0.7077], ["O", 0.2255, 0.1825, 0.7541], ["Sc", 0.9243, 0.5803, 0.6524], ["O", 0.9966, 0.9158, 0.3844], ["O", 0.5149, 0.9102, 0.7746], ["Sc", 0.5922, 0.637, 0.2479], ["O", 0.3966, 0.3712, 0.5415], ["Sc", 0.4645, 0.0786, 0.6207], ["O", 0.897, 0.7462, 0.629], ["O", 0.4174, 0.0715, 0.3397], ["Sc", 0.8505, 0.2942, 0.735], ["Sc", 0.356, 0.8693, 0.3672], ["N", 0.4325, 0.7304, 0.4731], ["Sc", 0.4438, 0.5706, 0.5213], ["Sc", 0.9574, 0.2419, 0.4912], ["O", 0.5537, 0.2044, 0.5517], ["Sc", 0.8811, 0.4251, 0.4118], ["O", 0.2918, 0.6445, 0.3657], ["O", 0.9, 0.5921, 0.3632], ["O", 0.7007, 0.4373, 0.4375], ["Sc", 0.6594, 0.3417, 0.8315], ["Sc", 0.546, 0.9192, 0.5102], ["O", 0.5614, 0.3498, 0.3313], ["Sc", 0.2676, 0.2682, 0.4675], ["O", 0.159, 0.4134, 0.5182], ["Sc", 0.2025, 0.024, 0.3329], ["Sc", 0.2122, 0.5496, 0.4454], ["Sc", 0.287, 0.2182, 0.8371], ["O", 0.7629, 0.0226, 0.4698], ["O", 0.3573, 0.4707, 0.4346], ["Sc", 0.2429, 0.7757, 0.6198], ["Sc", 0.8836, 0.9179, 0.4588], ["O", 0.2915, 0.9485, 0.7562], ["Sc", 0.9806, 0.6945, 0.2885], ["O", 0.4273, 0.662, 0.2324], ["O", 0.729, 0.8516, 0.6659], ["O", 0.7433, 0.2431, 0.3743], ["O", 0.5265, 0.036, 0.444], ["Sc", 0.3597, 0.047, 0.4958], ["O", 0.0618, 0.373, 0.7565], ["Sc", 0.0859, 0.4174, 0.5997], ["Sc", 0.054, 0.938, 0.5827], ["O", 0.7223, 0.7535, 0.8009], ["Sc", 0.4978, 0.1893, 0.2665], ["Sc", 0.6941, 0.5566, 0.3654], ["O", 0.1475, 0.811, 0.336], ["N", 0.6326, 0.236, 0.7545], ["N", 0.6493, 0.073, 0.6271], ["O", 0.5604, 0.4261, 0.7973], ["O", 0.0254, 0.918, 0.2704], ["O", 0.2375, 0.2106, 0.372], ["O", 0.1012, 0.6779, 0.7027], ["O", 0.3616, 0.603, 0.7609], ["Sc", 0.9878, 0.6254, 0.7853], ["Sc", 0.8658, 0.0501, 0.629], ["O", 0.033, 0.3628, 0.4097], ["Sc", 0.7833, 0.7347, 0.7177], ["O", 0.2491, 0.9219, 0.4315], ["O", 0.8605, 0.9241, 0.5547], ["Sc", 0.9315, 0.8802, 0.8333], ["Sc", 0.2834, 0.2481, 0.6094], ["Sc", 0.4982, 0.6871, 0.3935], ["O", 0.0875, 0.063, 0.8589], ["O", 0.8759, 0.1308, 0.7113], ["O", 0.1849, 0.3728, 0.2929], ["Sc", 0.602, 0.9284, 0.6939], ["O", 0.8025, 0.5511, 0.7216], ["O", 0.9504, 0.7158, 0.8602], ["Sc", 0.2588, 0.6187, 0.2789], ["N", 0.2316, 0.3974, 0.6469], ["O", 0.5137, 0.5625, 0.3288], ["O", 0.0458, 0.1401, 0.4534], ["O", 0.6416, 0.6063, 0.5138], ["O", 0.4548, 0.1795, 0.8562], ["Sc", 0.5581, 0.2263, 0.3978], ["Sc", 0.4071, 0.5923, 0.6706], ["O", 0.44, 0.2447, 0.6553], ["O", 0.0567, 0.6042, 0.454], ["N", 0.0167, 0.306, 0.8699], ["Sc", 0.1606, 0.9914, 0.7125], ["Sc", 0.1016, 0.2407, 0.7114], ["O", 0.8967, 0.3807, 0.654], ["Sc", 0.7009, 0.0505, 0.3911], ["Sc", 0.3728, 0.3525, 0.3124], ["O", 0.0509, 0.5677, 0.2517], ["O", 0.2189, 0.096, 0.5361], ["H", 0.4358, 0.3762, 0.1991], ["H", 0.0442, 0.9597, 0.2323], ["H", 0.1492, 0.3257, 0.2561], ["H", 0.9865, 0.4764, 0.2362], ["H", 0.0057, 0.2121, 0.8573], ["H", 0.0116, 0.7148, 0.89], ["H", 0.939, 0.3221, 0.8537], ["H", 0.0104, 0.3038, 0.9136]]}, "definitions": "The barrier for holes is the channel's valence edge less the insulator's, and that for electrons is the insulator's conduction edge less the channel's. By our own rule, the glass's valence edge passes over one filled level for every 20 anions, which in oxides usually puts it 0.2 to 0.7 eV under the highest, and with nitrogen can put it further. Its conduction edge passes over up to as many empty levels that are spread over fewer than ten atoms.", "run_times": ["r²SCAN and HSE06 on the channel in our DFT code, 2 runs (3 to 12 atoms): 8 to 30 s each on 16 vCPUs (AMD EPYC, Intel Xeon).", "melt, quench and vibrations of the glass with PET-MAD, 6 runs (107 atoms): 2,250 to 2,379 s each on 4 vCPUs (AMD EPYC).", "r²SCAN relaxation of the glass in our DFT code, 6 runs (107 atoms): 133 to 619 s each on 16 vCPUs (AMD EPYC, Intel Xeon).", "levels of the glass in our DFT code, once with HSE06 and twice with dielectric-dependent PBE0, 6 runs (107 atoms): 190 to 621 s each on 16 vCPUs (AMD EPYC, Intel Xeon).", "melt and quench of the film with PET-MAD, 16 runs (131 atoms): 972 to 2,315 s each on 4 vCPUs (AMD EPYC, Intel Xeon).", "relaxation of the sheet on the film with PET-MAD and D3, 16 runs (167 atoms): 292 to 710 s each on 4 vCPUs (AMD EPYC, Intel Xeon).", "r²SCAN+rVV10 relaxation of the stack in our DFT code, 16 runs (167 atoms): 60 to 296 s each on 16 vCPUs (AMD EPYC, Intel Xeon)."]}